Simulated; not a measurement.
{"formula": "Pb5(PO4)3Cl", "space_group": "P6_3/m", "property": "the electronic and static permittivities, Born charges and optical vibrations at Γ", "method": {"name": "the dielectric response, starting from the crystal as relaxed in PBE0", "program": "our DFT code", "run_in": "PBE0", "by_quantity": ["birefringence: PBE0, of the electrons alone, at long wavelengths; in size", "refractive index: PBE0, of the electrons alone, at long wavelengths"], "in_general": "Perturbation theory gives the electronic permittivity and, except in most magnets, the Born charges. Where it can't take the ground state's functional, another stands in. Harmonic vibrations give the ions' part. Against measurements, r²SCAN's electronic permittivity was typically 5% off (HSE06's 2%), at worst 31% high or 66% low, and the top frequency 3%. Across 120 crystals, r²SCAN's static permittivity was typically 4% off below 20, and 21% above. Our DFT code gives the electrons' response and force constants. A repeat uses VASP. Our own scripts take slopes where runs give only forces or Berry phases, impose symmetry and sum rules, find the modes, and apply Gonze and Lee's formulas.", "caveats": ["Our DFT code calculated the response to a field and the vibrations at Γ by perturbation theory in PBE0, for the relaxed crystal. The force constants come from a coarser k-mesh than usual, and are corrected by the change that r²SCAN shows between the two. The field's k-mesh was a little too coarse. So the response is corrected by two thirds of the change that r²SCAN shows from that mesh to a converged one, since HSE06's electronic permittivity changed by about that share in our tests.", "Those differ slightly, which adds to the error of any difference between the runs, and can by itself fail a check."]}, "caution": "Some of these results are doubtful; see the notes after them.", "structure": {"cell": {"a": 10.109, "c": 7.332}, "sites": [["Pb", "4f", "1/3", "2/3", 0.0067], ["Pb", "6h", 0.2616, 0.0199, 0.25], ["P", "6h", 0.4131, 0.3797, 0.25], ["O", "6h", 0.139, 0.6487, 0.25], ["O", "6h", 0.5297, 0.1213, 0.25], ["O", "12i", 0.0876, 0.3623, 0.581], ["Cl", "2b", 0, 0, 0]], "relaxed_in": "PBE0", "starting_structure": "a measured one from the Crystallography Open Database"}, "values": {"electronic_permittivity": 3.85, "static_permittivity": null, "refractive_index": 1.961, "birefringence": 0.005, "lowest_optical_vibration_at_Γ_in_cm⁻¹": -43, "highest_vibration_at_Γ_without_the_longitudinal_shift_in_cm⁻¹": 1111, "highest_vibration_at_Γ_with_the_longitudinal_shift_in_cm⁻¹": 1111}, "notes_on_the_results": {"notes": ["Our DFT code calculated the response to a field and the vibrations at Γ by perturbation theory in PBE0, for the relaxed crystal. The force constants come from a coarser k-mesh than usual, and are corrected by the change that r²SCAN shows between the two. The field's k-mesh was a little too coarse. So the response is corrected by two thirds of the change that r²SCAN shows from that mesh to a converged one, since HSE06's electronic permittivity changed by about that share in our tests. Uncorrected, its mean is 3.83.", "Electronic permittivity ε∞, with the ions held: 3.85 in the plane of a and b and 3.83 along c, with a mean of 3.85. Well below the gap and above the vibrations, the mean gives a refractive index of 1.961, and the birefringence is 0.005, with the lower index for a field along c.", "Born charges in e, as means over directions, with their range over an element's sites: Pb +3.39 to +3.44, P +3.70, O −2.35 to −2.15, Cl −1.79.", "The static permittivity is too unsure to count as a result. A vibration at Γ is imaginary, at 43i cm⁻¹, so in PBE0 the crystal would distort, unless zero-point motion or heat holds it. The ions' response holds only at a minimum. Moving the atoms along the vibration at 43i cm⁻¹ would lower the space group to P6_3. From the electrons and the real vibrations alone, the static permittivity would be 24.2 in the plane of a and b and 35.7 along c, with a mean of 28.0.", "Optical vibrations at Γ, without the longitudinal shift, run from 43i to 1111 cm⁻¹, and number 123. Other imaginary ones lie at 19i cm⁻¹. The lowest one's kinetic energy is 51% Pb, 36% O and 12% P, and the highest one's 55% O and 45% P. With the field that a long polar wave brings, the polar vibrations reach 1107 cm⁻¹ at most, so the highest frequency is still the 1111 of one that isn't polar.", "By site, the lowest vibration's kinetic energy is 43% Pb2, 33% O3 and 12% P."], "on_the_method": {"caveats": ["The static permittivity is too unsure to count as a result. A vibration at Γ is imaginary, at 43i cm⁻¹, so in PBE0 the crystal would distort, unless zero-point motion or heat holds it.", "Other imaginary ones lie at 19i cm⁻¹."]}}, "run_times": {"this_calculation": ["Our DFT code, PBE0 DFPT Γ-point phonons with their ground state (42 atoms, 12 k-points): 52 min on 32 vCPUs (AMD EPYC).", "Our DFT code, r²SCAN DFPT Γ-point phonons with their ground state, 2 runs (42 atoms): 1.9 min (12 k-points) and 2.7 min (36 k-points) on 16 vCPUs.", "Our DFT code, PBE0 single point (42 atoms, 2×2×2 k-mesh): 29 s on 16 vCPUs (AMD EPYC).", "Our DFT code, PBE0 DFPT permittivity and Born charges with their ground state (42 atoms, 2×2×2 k-mesh): 5.8 min on 32 vCPUs (AMD EPYC).", "Our DFT code, r²SCAN DFPT permittivity and Born charges with their ground state (42 atoms, 2×2×2 k-mesh): 3.2 min on 16 vCPUs (AMD EPYC).", "Our DFT code, r²SCAN DFPT permittivity and Born charges with their ground state (42 atoms, 36 k-points, further k-points of its own for the field's response): 66 s on 16 vCPUs (AMD EPYC).", "Together these used 33 vCPU-hours."]}}